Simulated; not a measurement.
{"formula": "La4InSbS9", "space_group": "P4_12_12", "property": "a calculation that gave no result", "of": "relaxed structure and ground state", "method": {"name": "optB88-vdW", "program": "VASP 6.6.1", "in_general": "The crystal is relaxed with density functional theory in VASP, a plane-wave PAW code, using optB88-vdW, a nonlocal van der Waals functional, with spin. DFT starts from a learned potential's guess (PET-MAD or PET-OMat) where that lies near the starting structure, and from the starting structure too where the guess goes far. A few collinear magnetic orders are tried wherever a moment survives, and the relaxation keeps the starting symmetry unless such an order lowers it. All this is at 0 K, for perfectly ordered crystals, without zero-point energy, spin–orbit coupling or a Hubbard U. VASP gives the energies, forces and stresses, and our own optimiser moves the atoms and the cell, with the stress corrected for the finite cutoff."}, "notes": ["Its times may leave out other runs that it had begun."], "structure": {"relaxed_in": null, "starting_structure": "a measured one from the Crystallography Open Database", "before_relaxation": {"space_group": "P4_12_12", "cell": {"a": 10.273, "c": 28.312}, "sites": [["La", "8b", 0.003, 0.2319, 0.1991], ["La", "8b", 0.0104, 0.3518, 0.0524], ["La", "8b", 0.0558, 0.729, 0.9082], ["La", "8b", 0.0597, 0.2759, 0.9116], ["In", "8b", 0.0129, 0.7966, 0.0472], ["Sb", "8b", 0.0072, 0.1386, 0.6942], ["S", "4a", 0.1834, 0.1834, 0], ["S", "4a", 0.8107, 0.8107, 0], ["S", "8b", 0.002, 0.6059, 0.0987], ["S", "8b", 0.0032, 0.4964, 0.7182], ["S", "8b", 0.0053, 0.986, 0.1022], ["S", "8b", 0.0075, 0.1763, 0.7883], ["S", "8b", 0.017, 0.8143, 0.8001], ["S", "8b", 0.1757, 0.7026, 0.6264], ["S", "8b", 0.1895, 0.2988, 0.1275], ["S", "8b", 0.194, 0.7945, 0.5035]]}}, "notes_on_the_results": {"notes": ["It was stopped before it finished."]}, "run_times": {"this_calculation": ["The learned potential PET-MAD, first guess at the structure, which DFT may not use (120 atoms): 14 s on 4 vCPUs (Intel Xeon).", "VASP, optB88-vdW single point (120 atoms, 4 k-points, spin-polarised, light settings): 8.6 h on 32 vCPUs (AMD EPYC).", "The learned potential PET-OMat, finite-difference Hessian to precondition DFT's relaxation (120 atoms): 34 s on 4 vCPUs (AMD EPYC).", "VASP, optB88-vdW relaxation, unfinished (120 atoms, 4 k-points): 10 h on 32 vCPUs (AMD EPYC).", "Together these used 595 vCPU-hours."]}}